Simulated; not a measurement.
{"formula": "Rb6Si10O23", "space_group": "Amm2", "property": "band gap", "method": {"name": "HSE06, without phonons or spin–orbit coupling, but for the values that name the coupling", "program": "dft"}, "notes": ["Coordinates of k are in the reciprocal axes of the conventional cell."], "structure": {"cell": {"a": 8.122, "b": 16.454, "c": 9.348}, "sites": [["Rb", "2a", 0, 0, 0.0034], ["Rb", "2b", 0.5, 0, 0], ["Rb", "4d", 0, 0.121, 0.6343], ["Rb", "4e", 0.5, 0.1195, 0.6353], ["Si", "4c", 0.2001, 0, 0.3566], ["Si", "8f", 0.1898, 0.204, 0.9429], ["Si", "8f", 0.3117, 0.1697, 0.238], ["O", "2a", 0, 0, 0.3388], ["O", "4c", 0.2589, 0, 0.5161], ["O", "4d", 0, 0.2304, 0.9049], ["O", "4e", 0.5, 0.1743, 0.1809], ["O", "8f", 0.1993, 0.2138, 0.119], ["O", "8f", 0.2434, 0.1196, 0.8805], ["O", "8f", 0.2625, 0.0758, 0.2554], ["O", "8f", 0.2981, 0.2165, 0.3891]], "relaxed_in": "r²SCAN", "starting_structure": "a calculated one from the Materials Project"}, "values": {"band_gap_eV": 6.08, "gap_type": "indirect", "valence_top_at": "zone-boundary point k = (0.5, 1, 0)", "conduction_bottom_at": "Γ", "least_direct_gap_eV": 6.17, "least_direct_gap_at": "Γ", "band_gap_with_spin_orbit_eV": 6.08}, "ground_state": {"method": "r²SCAN", "program": "dft", "energy_above_hull_meV_per_atom": 7, "band_gap_eV": 5.02, "magnetic_order": "none"}, "notes_on_the_results": {"notes": ["Spin–orbit coupling doesn't change the gap in r²SCAN on this structure, and so is taken not to change HSE06's.", "The remaining notes are on the crystal's structure and ground state.", "Another structure of this formula, a measured one (COD 1528018) in space group Amm2 too but with its atoms arranged differently, lies 6 meV per atom below the crystal."], "on_the_method": {"known_error": "In our tests on 19 crystals other than halides to which it gave over 6 eV, HSE06 missed the measured gap, mostly an edge of absorption, by 0.65 eV on average, and was usually too narrow."}}, "run_times": {"this_property": ["HSE06 single point with band energies (39 atoms, 8 k-points, bands at 2 k-points): 30 s on 16 vCPUs (AMD EPYC).", "r²SCAN+SOC single point with band energies (39 atoms, 16 k-points, with a search for the band edges over many further k-points): 2.5 min on 16 vCPUs (AMD EPYC).", "Together these used 49 vCPU-minutes.", "Of these, the runs added for a study of the band edges with spin–orbit coupling (methods run: r²SCAN+SOC) used 41 vCPU-minutes.", "A calculation may also rest on runs that weren't added for it."]}}